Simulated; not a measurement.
{"formula": "Rb2KAgO", "space_group": "P4/mmm", "property": "refractive index and optical absorption", "method": {"name": "r²SCAN+rVV10 by independent particles, moved to HSE06's gap, without excitons, local fields, phonons or spin–orbit coupling", "program": "dft", "known_error": "In our tests on 54 crystals with direct gaps over 1.2 eV, it missed the refractive index measured below the gap by 3% on average, while Abbe numbers were about a quarter too high, and absorption near the edge was often only half the measured."}, "notes": ["The onsets share the error of HSE06's gap. In our tests on 80 compounds of Cu or Ag, HSE06 missed the measured gap by 0.35 eV on average, and was usually too narrow.", "The remaining notes are on the crystal's structure and ground state.", "r²SCAN+rVV10 puts Cu's and Ag's filled d levels too high, so such a compound's gap is typically 0.6 to 1.1 eV too narrow, and can close."], "caution": "Some of these results are doubtful; see the notes after them.", "structure": {"cell": {"a": 5.542, "c": 5.231}, "sites": [["Rb", "2e", 0, 0.5, 0.5], ["K", "1a", 0, 0, 0], ["Ag", "1c", 0.5, 0.5, 0], ["O", "1b", 0, 0, 0.5]], "relaxed_in": "r²SCAN+rVV10", "starting_structure": "a calculated one from the Alexandria database"}, "values": {"refractive_index_at_long_wavelengths": 2.16, "electronic_permittivity": 4.67, "refractive_index_at_589_nm": 2.22, "refractive_index_at_589_nm_by_polarisation": {"across c": 2.23, "along c": 2.19}, "birefringence_at_long_wavelengths": 0.037, "birefringence_at_589_nm": 0.038, "abbe_number": null, "onset_of_direct_absorption_at_1_per_μm_eV": 1.18, "onset_above_band_gap_eV": 0.1, "onset_of_direct_absorption_at_10_per_μm_eV": 2.62, "direct_absorption_at_589_nm_per_μm": 8.8, "efficiency_of_an_ideal_solar_cell_0.5_μm_thick_by_direct_absorption_percent": 29.6}, "ground_state": {"method": "r²SCAN+rVV10", "program": "dft", "energy_above_hull_meV_per_atom": 112, "magnetic_order": "none"}, "notes_on_the_results": {"notes": ["Every transition is moved up by 0.75 eV, which makes the least direct gap 1.16 eV, as in HSE06. The band gap in HSE06 is 1.08 eV, and without phonons nothing is absorbed between the two.", "The transition across r²SCAN+rVV10's least direct gap, at X, is weak: its Kane energy 2|p|²/m is 0.19 eV, as a mean over polarisations (0.28 across c and 0.00 along c). The first transition at that point whose mean Kane energy is 1 eV or more lies 1.94 eV higher.", "Some polarisation reaches 1 per μm at 1.17 eV, and at 1.29 eV all of them do, a spread of 0.13 eV. By axis, it is first reached at 1.17 eV across c and 1.29 eV along c.", "Up to 8 eV, the mean ε₂, smoothed by 0.1 eV, has peaks of 7.7 at 3.8 eV, 1.7 at 6.3 eV and 1.6 at 7.3 eV.", "Light of 589 nm lies above the direct gap, so the index there is the real part of a complex one, which we haven't tested and which can change fast with the wavelength. The mean index doesn't rise from 656 nm to 486, where it is 2.27 and 2.25, so it has no Abbe number.", "Sunlight (AM1.5G) offers 44.6 mA/cm² above the band gap of 1.08 eV, of which a film 500 nm thick on a mirror, with no reflection at its front, absorbs 40.9 by direct transitions. With only the radiative loss of a perfect absorber with that gap, a film's efficiency would be 29.6%. That is as uncertain as the absorption near the edge.", "The shift exceeds the gap that it corrects, so the strength of the absorption near the edge is uncertain."]}, "run_times": {"this_property": ["HSE06 single point with band energies (5 atoms, 5×5×5 k-mesh, bands at 4 k-points): 12 s on 16 vCPUs (Intel Xeon).", "r²SCAN+rVV10 single point with independent-particle optics (5 atoms, 200 k-points, 100-point k-mesh for the optics, 55 bands, k·p interpolation between the k-points): 30 s on 4 vCPUs (Intel Xeon).", "r²SCAN+rVV10 single point with independent-particle optics (5 atoms, 200 k-points, 1 k-point for the optics, 8 empty bands): 17 s on 4 vCPUs (Intel Xeon).", "Together these used 6.3 vCPU-minutes."]}}